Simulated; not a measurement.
{"formula": "Sr3In3Sn2", "space_group": "Cmcm", "property": "orbital make-up of the electronic states", "method": {"name": "r²SCAN, with Löwdin's projections of the states", "program": "our DFT code", "known_error": "In our tests on 61 crystals, our DFT code and VASP agreed within 0.05 eV on a centre and 1 point on a share nine times in ten, but another choice of orbitals often changes a share by 10 to 60% of itself, and typically moves a centre by 0.1 eV, or by 0.3 for an early metal's d and 0.7 for a metal's p."}, "notes": ["Our DFT code projects the states on free atoms' orbitals, made orthogonal by Löwdin's method, and our own script averages over energy, so counts and shares are approximate.", "A shell's centre is the mean energy of the middle 80% of its filled states, over all its element's atoms, and its marks are the means around their 10% and 90% points. Its count includes its share of the bonds, so a formally empty shell has one too.", "Energies are from the Fermi level, and states are counted down to −17 eV. A shell may have gaps between its marks, so its centre is a mean and needn't be a level. Weight in a distant band can pull a mark far out, and the centre too.", "Densities of states are of both spins, and are converged to about 5%, except beside narrow peaks and in dips. Those at the Fermi level are averaged over about 0.1 eV, so beside a steep edge they take in its tail.", "The rest of the states lies in shells that aren't named, such as most elements' outer s, or in no orbital, as between the atoms. Most metals' empty p shells aren't projected on, so their neighbours' counts and shares take in part of that weight.", "The empty d shell of Sr is projected on for the shares, and not for the counts.", "The d shell of Sr is wide enough to take in part of the neighbours' states, so its weight at the Fermi level can be too high.", "These states are calculated without spin–orbit coupling, which would split In 5p and Sn 5p."], "values": {"filled_shells": {"In 5s": {"electrons_per_atom": 1.4, "centre_eV": -5.58, "lower_mark_eV": -8.5, "upper_mark_eV": -1.9}, "In 5p": {"electrons_per_atom": 2.5, "centre_eV": -2.45, "lower_mark_eV": -7.0, "upper_mark_eV": -0.6}, "Sn 5s": {"electrons_per_atom": 1.4, "centre_eV": -7.62, "lower_mark_eV": -9.2, "upper_mark_eV": -3.5}, "Sn 5p": {"electrons_per_atom": 3.2, "centre_eV": -2.71, "lower_mark_eV": -5.9, "upper_mark_eV": -1.0}}, "states_at_the_fermi_level_per_eV_per_atom": 0.5, "mean_states_per_eV_per_atom_in_ranges_from_the_fermi_level": {"−1.5 to 0 eV": 0.39, "−0.3 to 0 eV": 0.42, "0 to 0.3 eV": 0.6, "0 to 1.5 eV": 0.62}, "shares_at_the_fermi_level_percent": {"Sr 4d": 36, "In 5p": 30, "Sn 5p": 16, "In 5s": 7, "Sn 5s": 4, "the rest": 7}, "states_at_the_fermi_level_per_eV_per_atom_of_its_element": {"Sr 4d": 0.48, "In 5s": 0.098, "In 5p": 0.4, "Sn 5s": 0.081, "Sn 5p": 0.32}}, "structure": {"cell": {"a": 5.14, "b": 11.897, "c": 16.535}, "sites": [["Sr", "4c", 0, 0.149, 0.25], ["Sr", "8f", 0, 0.4227, 0.1113], ["In", "4c", 0, 0.8647, 0.25], ["In", "8f", 0, 0.1211, 0.0337], ["Sn", "8f", 0, 0.2845, 0.6062]], "relaxed_in": "r²SCAN", "starting_structure": "a calculated one from the Alexandria database"}, "ground_state": {"method": "r²SCAN", "program": "our DFT code", "energy_above_hull_meV_per_atom": 84, "magnetic_order": "none"}, "notes_on_the_results": {"notes": ["Within 1.5 eV of the Fermi level the density of states, per eV and atom and averaged over about 0.1 eV, is highest (0.74) at +0.90 eV. Within 1.5 eV of the Fermi level it is lowest (0.27) at −0.35 eV."]}, "run_times": {"this_property": ["Our DFT code, r²SCAN single point with density of states, 2 runs (16 atoms, 192 k-points, 784-point k-mesh for the density of states): 2.3 to 2.4 min each on 16 vCPUs (Intel Xeon).", "Of these, the runs added for the analysis of the shells (methods run: r²SCAN) used 38 vCPU-minutes.", "Of these, the runs added for the analysis of the Fermi level (methods run: r²SCAN) used 37 vCPU-minutes.", "A calculation may also rest on runs that weren't added for it."]}}